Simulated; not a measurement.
{"material": "amorphous Ge₀.₇Hf₀.₃O₂ on GaN", "family": "amorphous insulators on GaN and silicon carbide", "design": {"channel": "GaN", "host": "Ge", "guest": "Hf", "share": 0.3, "nitrogen": 0}, "what": "one cell of amorphous Ge₀.₇Hf₀.₃O₂", "formula": "Hf11Ge26O74", "method": "Quenched from the melt with the learned potential PET-MAD, which also gave the vibrations, and relaxed with its cell in r²SCAN (our DFT code). The gap with vibrations is from one snapshot, so its difference from the gap at rest is noisy. A gap is at Γ. It passes over one filled level for every 20 anions, and up to as many empty ones that are spread over fewer than ten atoms. The optical permittivity is from r²SCAN in VASP.", "check_against_measurements": {"summary": "Barriers for holes were compared with 18 photoemission values from three groups, mostly of simple oxides on GaN. A change of insulator within one group's values was 0.63 eV off, against 1.03 eV for predicting no change, but among the metal oxides alone it was hardly better than predicting no change. Barriers for electrons failed the same check (1.6 eV off, no better than no change), and oxynitrides, the interface's own dipole and the other properties are unchecked.", "properties": {"barrier for holes": {"bar": "missed, with an error in a change of 0.63 eV, where 0.5 was allowed and predicting no change gives 1.03", "least_change_taken_as_resolved": "0.65 eV"}}, "failed": {"barrier for electrons": "an error in a change of 1.63 eV, against a bar of 0.50 and 1.60 for predicting no change"}}, "known_limit": "Against 12 measured cases on GaN and SiC, ten of this method's conduction edges were within about 0.8 eV, as often high as low. MgO's was about 3 eV too low, and that of an oxide of Al and Ti 1.5 eV too high. So a change in the barrier for electrons between insulators was no better than predicting none.", "caveats": ["By our own rule, a cell is partly crystallised if its cations' strongest Bragg peak is over half a perfect crystal's. Glassy ones have 0.15 to 0.4 of it, and some lie between.", "The hybrid's gaps of these glasses can miss those of real films by about 2 eV either way. Silica's is 9.9 eV against a measured 8.9 (Afanas'ev and Stesmans, 2000), and MgO's barriers on GaN are 2.3 eV for holes and 0.1 for electrons, against a measured 1.2 and 2.8 (Supardan and colleagues, 2019)."], "quench_ps": 14.7, "partly_crystallised": false, "density_g_cm3": 4.734, "optical_permittivity_zz": 2.834, "gap_ev": {"r2scan": 3.887, "hse06": 5.053, "dielectric_dependent_pbe0": 6.866, "dielectric_dependent_pbe0_with_vibrations": 6.483}, "cations": {"Ge": {"anions_around": 4.0, "median_bond_angstrom": 1.748}, "Hf": {"anions_around": 5.545, "median_bond_angstrom": 2.039}}, "largest_force_left_ev_angstrom": 0.047, "structure_from_learned_potential": {"lattice_angstrom": [[12.104, 0.0, 0.0], [0.0, 12.104, 0.0], [0.0, 0.0, 12.104]], "sites_fractional": [["O", 0.328, 0.004, 0.2982], ["O", 0.9103, 0.8205, 0.3778], ["O", 0.2478, 0.8537, 0.1138], ["Ge", 0.5983, 0.8558, 0.812], ["O", 0.1043, 0.4569, 0.8617], ["Hf", 0.3866, 0.0642, 0.4377], ["Ge", 0.2345, 0.5431, 0.3731], ["O", 0.9101, 0.2845, 0.8386], ["O", 0.4485, 0.836, 0.2038], ["O", 0.5323, 0.0548, 0.9045], ["O", 0.0381, 0.9713, 0.4917], ["O", 0.9144, 0.0386, 0.2955], ["O", 0.4115, 0.6392, 0.0714], ["O", 0.6188, 0.709, 0.1518], ["O", 0.4566, 0.2254, 0.3578], ["Hf", 0.0547, 0.5755, 0.1806], ["Ge", 0.1303, 0.7775, 0.8347], ["Hf", 0.1493, 0.9796, 0.608], ["O", 0.6713, 0.86, 0.3267], ["Hf", 0.404, 0.6792, 0.9157], ["O", 0.3672, 0.2266, 0.95], ["Ge", 0.1087, 0.8735, 0.0845], ["Ge", 0.4783, 0.6954, 0.185], ["Ge", 0.8671, 0.1466, 0.8205], ["O", 0.6265, 0.7274, 0.7514], ["O", 0.4387, 0.5519, 0.8046], ["O", 0.0493, 0.2329, 0.0554], ["O", 0.8132, 0.8307, 0.1543], ["Ge", 0.4028, 0.5495, 0.6582], ["O", 0.2595, 0.5635, 0.6715], ["O", 0.4574, 0.8222, 0.4398], ["O", 0.8765, 0.508, 0.8408], ["Ge", 0.4572, 0.1246, 0.0041], ["O", 0.807, 0.0947, 0.09], ["O", 0.1571, 0.1145, 0.8931], ["O", 0.0979, 0.5162, 0.4177], ["Hf", 0.8348, 0.5191, 0.642], ["O", 0.6849, 0.5688, 0.5893], ["Ge", 0.0091, 0.4273, 0.488], ["O", 0.5453, 0.0153, 0.458], ["O", 0.8821, 0.261, 0.2321], ["Ge", 0.8369, 0.3834, 0.914], ["O", 0.1408, 0.8692, 0.7266], ["O", 0.6984, 0.1482, 0.2986], ["O", 0.8958, 0.4068, 0.0427], ["Hf", 0.5064, 0.106, 0.7176], ["Ge", 0.7022, 0.7068, 0.629], ["Ge", 0.5988, 0.3428, 0.05], ["Ge", 0.5915, 0.8811, 0.4444], ["O", 0.0301, 0.6045, 0.0232], ["O", 0.4636, 0.6252, 0.3118], ["O", 0.1305, 0.141, 0.6343], ["Hf", 0.4364, 0.3698, 0.8349], ["O", 0.6197, 0.9533, 0.1122], ["Ge", 0.4163, 0.6867, 0.4365], ["Ge", 0.7942, 0.1125, 0.5783], ["O", 0.3336, 0.4443, 0.4091], ["O", 0.5711, 0.1955, 0.0657], ["O", 0.9174, 0.6284, 0.2518], ["O", 0.0498, 0.4155, 0.2015], ["O", 0.708, 0.9011, 0.8936], ["O", 0.2894, 0.9778, 0.5358], ["O", 0.2561, 0.7188, 0.8754], ["O", 0.2082, 0.5841, 0.238], ["Ge", 0.918, 0.9586, 0.4156], ["Ge", 0.9682, 0.3209, 0.1348], ["O", 0.3445, 0.0894, 0.7649], ["O", 0.0227, 0.4514, 0.6359], ["O", 0.5588, 0.9513, 0.7116], ["O", 0.9456, 0.0606, 0.9063], ["O", 0.3715, 0.0414, 0.0794], ["Hf", 0.6044, 0.2744, 0.3221], ["O", 0.6976, 0.3701, 0.946], ["Ge", 0.6699, 0.8419, 0.1838], ["Hf", 0.6899, 0.0346, 0.9846], ["O", 0.5926, 0.3401, 0.4805], ["O", 0.0404, 0.6695, 0.7979], ["O", 0.7415, 0.3823, 0.6861], ["O", 0.0431, 0.785, 0.1792], ["O", 0.4365, 0.1732, 0.5779], ["O", 0.4671, 0.635, 0.5645], ["O", 0.8895, 0.0981, 0.6856], ["Hf", 0.1685, 0.4375, 0.7131], ["O", 0.272, 0.3221, 0.7995], ["O", 0.4868, 0.8113, 0.8961], ["Ge", 0.823, 0.1277, 0.2274], ["O", 0.6172, 0.3715, 0.1896], ["Ge", 0.6896, 0.3015, 0.5826], ["O", 0.8027, 0.2402, 0.5073], ["O", 0.0397, 0.287, 0.4621], ["O", 0.2744, 0.6666, 0.441], ["O", 0.2674, 0.1984, 0.4394], ["O", 0.6729, 0.8176, 0.5435], ["Ge", 0.0516, 0.105, 0.9923], ["Ge", 0.3492, 0.9361, 0.1765], ["Hf", 0.3926, 0.3163, 0.4988], ["Ge", 0.2716, 0.1801, 0.8447], ["O", 0.8027, 0.9966, 0.4968], ["Ge", 0.157, 0.2314, 0.5262], ["O", 0.0756, 0.0132, 0.1004], ["O", 0.5294, 0.2559, 0.7874], ["O", 0.489, 0.4084, 0.9853], ["O", 0.0739, 0.8463, 0.9483], ["O", 0.2304, 0.3433, 0.5844], ["O", 0.4348, 0.4085, 0.647], ["Ge", 0.9086, 0.7707, 0.243], ["O", 0.6613, 0.1589, 0.6318], ["O", 0.7327, 0.1391, 0.8606], ["Ge", 0.0105, 0.5615, 0.8894], ["O", 0.8429, 0.6835, 0.6607], ["O", 0.8742, 0.4721, 0.4869]]}, "structure_after_r2scan": {"lattice_angstrom": [[12.205, 0.159, -0.031], [0.159, 12.255, 0.333], [-0.031, 0.333, 11.821]], "sites_fractional": [["O", 0.3388, 0.0117, 0.2937], ["O", 0.9054, 0.8167, 0.3901], ["O", 0.2428, 0.8596, 0.1292], ["Ge", 0.6017, 0.8471, 0.8144], ["O", 0.0966, 0.4617, 0.8605], ["Hf", 0.389, 0.0743, 0.4342], ["Ge", 0.2359, 0.5517, 0.3626], ["O", 0.9115, 0.2926, 0.8373], ["O", 0.45, 0.8337, 0.2022], ["O", 0.5444, 0.0582, 0.904], ["O", 0.0366, 0.9633, 0.4984], ["O", 0.9177, 0.0321, 0.2964], ["O", 0.4246, 0.6323, 0.0794], ["O", 0.6261, 0.7163, 0.1515], ["O", 0.4679, 0.2256, 0.3603], ["Hf", 0.0457, 0.5685, 0.1887], ["Ge", 0.1316, 0.7767, 0.8444], ["Hf", 0.1535, 0.9811, 0.6082], ["O", 0.6664, 0.8586, 0.3307], ["Hf", 0.4054, 0.6704, 0.919], ["O", 0.3796, 0.2242, 0.954], ["Ge", 0.1048, 0.8751, 0.0941], ["Ge", 0.4888, 0.6968, 0.1866], ["Ge", 0.8699, 0.1622, 0.8041], ["O", 0.6418, 0.7213, 0.7623], ["O", 0.4311, 0.5467, 0.8083], ["O", 0.0442, 0.2328, 0.0567], ["O", 0.8138, 0.8379, 0.1601], ["Ge", 0.3915, 0.5486, 0.6608], ["O", 0.2493, 0.5626, 0.6696], ["O", 0.4541, 0.8249, 0.4424], ["O", 0.8734, 0.5118, 0.8347], ["Ge", 0.4717, 0.1194, 0.0104], ["O", 0.819, 0.0875, 0.0793], ["O", 0.1687, 0.1121, 0.9146], ["O", 0.0959, 0.5264, 0.4026], ["Hf", 0.8362, 0.5125, 0.6348], ["O", 0.6815, 0.5667, 0.5972], ["Ge", 0.0106, 0.4351, 0.4781], ["O", 0.5443, 0.0157, 0.4609], ["O", 0.8743, 0.2502, 0.2296], ["Ge", 0.8374, 0.387, 0.914], ["O", 0.1519, 0.8708, 0.7338], ["O", 0.6968, 0.1304, 0.2877], ["O", 0.894, 0.409, 0.0445], ["Hf", 0.506, 0.1031, 0.7216], ["Ge", 0.7057, 0.7012, 0.6324], ["Ge", 0.605, 0.3353, 0.054], ["Ge", 0.5859, 0.8815, 0.4479], ["O", 0.0168, 0.5994, 0.0271], ["O", 0.4766, 0.6283, 0.3203], ["O", 0.1303, 0.1398, 0.6274], ["Hf", 0.4366, 0.363, 0.837], ["O", 0.6214, 0.9612, 0.1096], ["Ge", 0.4158, 0.6914, 0.4358], ["Ge", 0.7834, 0.1228, 0.5612], ["O", 0.332, 0.4513, 0.4052], ["O", 0.5814, 0.19, 0.0679], ["O", 0.9123, 0.6295, 0.2605], ["O", 0.0393, 0.4086, 0.2121], ["O", 0.7102, 0.8924, 0.8952], ["O", 0.2907, 0.9856, 0.5329], ["O", 0.2548, 0.7108, 0.8883], ["O", 0.205, 0.5838, 0.2215], ["Ge", 0.9171, 0.9524, 0.4226], ["Ge", 0.9651, 0.3174, 0.1398], ["O", 0.348, 0.0918, 0.7758], ["O", 0.0226, 0.4533, 0.6291], ["O", 0.5565, 0.9483, 0.7146], ["O", 0.9587, 0.0728, 0.8844], ["O", 0.3775, 0.0311, 0.0665], ["Hf", 0.6213, 0.2617, 0.3358], ["O", 0.7017, 0.3608, 0.9449], ["Ge", 0.6707, 0.8465, 0.1855], ["Hf", 0.7027, 0.0281, 0.9751], ["O", 0.5701, 0.3507, 0.4881], ["O", 0.0368, 0.681, 0.8022], ["O", 0.7491, 0.3708, 0.6785], ["O", 0.0409, 0.7837, 0.1904], ["O", 0.4315, 0.1731, 0.5799], ["O", 0.4591, 0.6376, 0.571], ["O", 0.8883, 0.1407, 0.659], ["Hf", 0.1655, 0.4345, 0.714], ["O", 0.2688, 0.3205, 0.8078], ["O", 0.4884, 0.7991, 0.8942], ["Ge", 0.823, 0.1174, 0.2201], ["O", 0.6289, 0.3584, 0.1957], ["Ge", 0.6681, 0.3052, 0.5888], ["O", 0.7553, 0.2465, 0.4734], ["O", 0.0414, 0.297, 0.4554], ["O", 0.2748, 0.6729, 0.4255], ["O", 0.2697, 0.2091, 0.431], ["O", 0.6704, 0.8187, 0.5513], ["Ge", 0.0467, 0.109, 0.9924], ["Ge", 0.3503, 0.9357, 0.1776], ["Hf", 0.3934, 0.3203, 0.4966], ["Ge", 0.2763, 0.179, 0.8573], ["O", 0.8023, 0.0002, 0.5004], ["Ge", 0.1596, 0.237, 0.5205], ["O", 0.0608, 0.0106, 0.1036], ["O", 0.5311, 0.2566, 0.7791], ["O", 0.4956, 0.4039, 0.986], ["O", 0.0749, 0.845, 0.9563], ["O", 0.2271, 0.3433, 0.5843], ["O", 0.4237, 0.4095, 0.6501], ["Ge", 0.9076, 0.7704, 0.2527], ["O", 0.6567, 0.1585, 0.6309], ["O", 0.7401, 0.1353, 0.8466], ["Ge", 0.0039, 0.566, 0.8883], ["O", 0.8479, 0.6734, 0.6459], ["O", 0.874, 0.474, 0.4759]]}, "run_times": ["r²SCAN and HSE06 on the channel's crystal in our DFT code (4 atoms): 11 s on 16 vCPUs (Intel Xeon).", "melt, quench and vibrations of the glass with PET-MAD, 6 runs (111 atoms): 2,242 to 2,909 s each on 4 vCPUs (AMD EPYC).", "r²SCAN relaxation of the glass in our DFT code, 6 runs (111 atoms): 162 to 898 s each on 16 vCPUs (AMD EPYC).", "levels of the glass in our DFT code, once with HSE06 and twice with dielectric-dependent PBE0, 6 runs (111 atoms): 508 to 974 s each on 16 vCPUs (AMD EPYC).", "melt and quench of the insulator on the channel with PET-MAD, 10 runs (297 atoms): 1,181 to 2,444 s each on 16 vCPUs (AMD EPYC, Intel Xeon).", "r²SCAN relaxation of the stack in our DFT code, 10 runs (387 atoms): 442 to 1,421 s each on 16 vCPUs (AMD EPYC, Intel Xeon)."]}